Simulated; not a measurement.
{"formula": "CePdIn5", "space_group": "P4/mmm", "property": "plasma frequency and Fermi velocity", "method": {"name": "r²SCAN", "program": "The DFT code and BoltzTraP2 26.3.1", "known_error": "In our tests on 28 metals, its plasma frequencies missed the measured ones by 13% in the median and were mostly too high, most of all in the magnets Fe and FeSn, at 1.7 and 2.6 times the measured."}, "notes": ["BoltzTraP2 interpolated the bands from 2625 irreducible k-points. The sums over the Fermi surface are at 300 K, without spin–orbit coupling. The plasma frequency is Drude's, unscreened. All electrons are taken to have one mean free path λ, which isn't calculated. Correlations that make electrons heavier are left out.", "These are the figures of the magnetic order that is given, and can change much with that order.", "Where Ce's 4f states lie at the Fermi level, their correlation can make the real velocity and plasma frequency far lower.", "The remaining notes are on the crystal's structure and ground state.", "r²SCAN leaves the 4f electron of trivalent Ce at the Fermi level, which can make an insulator a metal. A partly filled 4f shell has several states in r²SCAN, and a calculation can end in one that is up to 0.1 eV per atom above the lowest.", "r²SCAN can give a metal moments that are too large, or that the real one lacks, and can choose the wrong order."], "caution": "The crystal's structure or ground state is in some doubt; see the notes after the results.", "structure": {"cell": {"a": 4.735, "c": 7.525}, "sites": [["Ce", "1a", 0, 0, 0], ["Pd", "1b", 0, 0, 0.5], ["In", "1c", 0.5, 0.5, 0], ["In", "4i", 0, 0.5, 0.3004]], "relaxed_in": "r²SCAN", "starting_structure": "a calculated one from the Open Quantum Materials Database"}, "values": {"plasma_frequency_eV": 4.23, "rms_fermi_velocity_1e5_m_per_s": 5.6, "resistivity_times_mean_free_path_1e-16_ohm_m2": 16.5, "lowest_plasma_frequency_eV": 3.34, "highest_plasma_frequency_eV": 4.61, "resistivity_times_mean_free_path_along_best_axis_1e-16_ohm_m2": 14.4, "resistivity_times_mean_free_path_along_worst_axis_1e-16_ohm_m2": 23.2}, "ground_state": {"method": "r²SCAN", "program": "dft", "energy_above_hull_meV_per_atom": 0, "magnetic_order": "antiferromagnetic", "kind_of_order_is_decided_in_this_method": false}, "notes_on_the_results": {"notes": ["The plasma frequency is 4.61 eV in the ab plane and 3.34 along c, with a root mean square of 4.23. On their own k-mesh, these sums have 0.53 states per eV and atom at the Fermi level.", "The resistivity times λ is 14.4 × 10⁻¹⁶ Ω m² in the ab plane and 23.2 along c, with a harmonic mean of 16.5.", "The remaining notes are on the crystal's structure and ground state.", "The magnetic order is undecided, since the lowest states are too close to rank with confidence."]}, "run_times": {"this_property": ["r²SCAN single point with band energies, 15 runs (14 atoms, 256 k-points, spin-polarised): from 20 s (bands at 30 k-points) to 2.2 min (bands at 656 k-points) on 16 vCPUs, summing to 20 min.", "BoltzTraP2, band interpolation and Boltzmann transport, 6 runs (14 atoms, 20 bands): from 6 s (30 irreducible k-points) to 84 s (2,625 irreducible k-points) on 4 vCPUs (AMD EPYC), summing to 2.5 min.", "Together these used 5.5 vCPU-hours."]}}